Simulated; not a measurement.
{"formula": "Bi3InSn2Se8", "space_group": "C2/m", "property": "point defect", "of": {"defect": "Bi on In's site"}, "method": {"name": "r²SCAN+rVV10 supercell at one k-point, searched from several starting structures in PBEsol, corrected for its size, and set against HSE06's band edges", "program": "VASP 6.6.1, with our DFT code for the band edges and the permittivity, and pydefect 0.10.1 for the correction", "known_error": "This sort of defect wasn't checked systematically, but donors' levels deeper than 0.1 eV were 0.4 eV from measured ones on average, and anion vacancies' 0.6 eV; formation energies were 0.5 eV off for Schottky and Frenkel pairs, nearly all in halides, and a like calculation of neutral oxygen vacancies was 0.8 eV off."}, "notes": ["Charges from +2 to 0 were calculated, in a supercell of 70 atoms whose images lie 12.4 Å apart. There, at one mean-value k-point, away from Γ, VASP relaxed ten defect structures with PBEsol, and then, with r²SCAN+rVV10, the best at each charge that the defect held. A relaxation stops, often at its first step in the second functional, once it is predicted to gain under 4 meV more in the first or 8 meV in the second, and that gain is counted. One that runs out of steps may have up to 50 meV left. The size correction (after Kumagai and Oba) uses a static permittivity of 26 to 69 by axis.", "Only the nearest neighbours are listed, so longer bonds may be left out.", "The remaining notes are on the crystal's structure and ground state.", "Without spin–orbit coupling, the gap in r²SCAN+rVV10 of a compound of Pb, Bi or Po can be far wider than the real one, as it is in PbTe and Bi₂Te₃.", "With spin–orbit coupling a gap in r²SCAN+rVV10 is usually too narrow, so it needn't be nearer the real one than the gap without."], "caution": "Some of these results are doubtful; see the notes after them.", "structure": {"cell": {"a": 13.636, "b": 4.123, "c": 15.429, "beta": 114.09}, "sites": [["Bi", "2a", 0, 0, 0], ["Bi", "4i", 0.3495, 0, 0.1396], ["In", "2d", 0, 0.5, 0.5], ["Sn", "4i", 0.2819, 0, 0.6428], ["Se", "4i", 0.0028, 0, 0.1918], ["Se", "4i", 0.1184, 0, 0.4648], ["Se", "4i", 0.3354, 0, 0.9365], ["Se", "4i", 0.3397, 0, 0.3209]], "relaxed_in": "r²SCAN+rVV10", "starting_structure": "a calculated one from the Open Quantum Materials Database"}, "values": {"host_band_gap_eV": 0.65, "stable_charges": [0], "further_charges_may_be_stable": true, "transition_levels": [], "formation_energy_with_fermi_level_at_valence_band_top_eV": {"0": 0.09}, "formation_energy_with_fermi_level_in_mid_gap_eV": 0.09}, "ground_state": {"method": "r²SCAN+rVV10", "program": "our DFT code", "energy_above_hull_meV_per_atom": 8, "magnetic_order": "none"}, "notes_on_the_results": {"notes": ["Aligned by the mean electrostatic potential, HSE06's valence-band top lies 0.14 eV below r²SCAN+rVV10's, and its conduction-band bottom 0.05 eV above r²SCAN+rVV10's, whose gap is 0.46 eV with the supercell's settings. Spin–orbit coupling is left out, and may narrow that gap by up to about 1 eV. Unless it is said below, a deep level stays put while those edges move, so its depth changes by that edge's shift.", "The defect is neutral at every Fermi level, with no level in the gap.", "At a charge of 0, it has 6 Se at 2.88 to 2.94 Å, where In had 6 Se at 2.74 to 2.80 Å.", "These energies put the crystal 8 meV per atom above its competing phases of other formulas, which is within the functional's error, so it is taken as level with them, which narrows the chemical potentials' range or fixes them.", "No run was made at a negative charge, since the search stops where PBEsol shows no level of the defect's own for more electrons, so such a state isn't ruled out.", "The remaining notes are on the crystal's structure and ground state.", "Spin–orbit coupling takes the ground state's density of states at the Fermi level from 0.00 to 0.03 per eV per atom."]}, "run_times": {"this_property": ["Our DFT code, r²SCAN single point (14 atoms, 36 k-points): 12 s on 4 vCPUs (AMD EPYC).", "Our DFT code, r²SCAN single point (14 atoms, 135 k-points): 10 s on 16 vCPUs (Intel Xeon).", "Our DFT code, r²SCAN single point with band energies, 3 runs (14 atoms, 80 k-points): from 26 s (bands at 10 k-points) to 75 s (bands at 98 k-points) on 4 vCPUs (Intel Xeon), summing to 2.2 min.", "Our DFT code, r²SCAN single point with band energies, 3 runs (14 atoms): from 7 s (64 k-points, bands at 4 k-points) to 15 s (80 k-points, bands at 10 k-points) on 16 vCPUs, summing to 32 s.", "Our DFT code, HSE06 single point with band energies (14 atoms, 40 k-points, bands at 4 k-points): 3.2 min on 32 vCPUs (AMD EPYC).", "Our DFT code, r²SCAN DFPT Γ-point phonons, permittivity and Born charges with their ground state (14 atoms, 135 k-points, 270-point k-mesh for the density and further k-points of its own for the field's response): 5.9 min on 16 vCPUs (AMD EPYC).", "pydefect, finite-size charge corrections, 5 runs: 2 s each on 4 vCPUs, summing to 10 s.", "Its runs, timed or not, include those on the perfect crystal, and any on an element, but not those behind its hull of competing phases."]}}